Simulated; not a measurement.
{"formula": "Ba2NdAlO5", "space_group": "P2_1", "property": "Raman spectrum", "method": {"name": "harmonic modes at Γ, from force constants, Born charges and Raman tensors by perturbation theory in r²SCAN, with Placzek's formula for a powder's areas at 532 nm and 300 K, off resonance", "program": "Our DFT code, with our own scripts for the modes, their symmetries and their areas", "known_error": "In our tests on 40 insulators, half of 110 measured Raman lines were met within 1.4%, and nine in ten within 7%; the line of largest area was the one that is measured strongest in 8 of 10 crystals (whose spectra we took from memory), and no efficiency was set against a measured one."}, "notes": ["Strongest means of largest area. Widths aren't calculated, and a narrow line may stand taller.", "Only a few kinds of bond are examined in naming a mode's motion, so it may also stretch others.", "Our tests of these vibrations against measurement had no crystal with a partly filled 4f shell in the core.", "The remaining notes are on the crystal's structure and ground state.", "Nd is calculated as trivalent, with its 4f electrons held in the core, so their moment and levels are left out. Its PAW file is pslibrary's, regenerated with an added f projector that was set by agreement with VASP.", "The gap in r²SCAN is usually too narrow, but the 4f levels that are left out, above all Pr's and Tb's, can really lie inside a wide gap, and make the real one narrower still."], "caution": "Some of these results are doubtful; see the notes after them.", "structure": {"cell": {"a": 7.371, "b": 6.145, "c": 7.567, "beta": 118.19}, "sites": [["Ba", "2a", 0.1379, 0, 0.3967], ["Ba", "2a", 0.2984, 0.5027, 0.1448], ["Nd", "2a", 0.4048, 0.4981, 0.6703], ["Al", "2a", 0.17, 0.9837, 0.8349], ["O", "2a", 0.0904, 0.5221, 0.3501], ["O", "2a", 0.2193, 0.016, 0.0862], ["O", "2a", 0.2305, 0.7143, 0.7981], ["O", "2a", 0.3156, 0.1716, 0.7759], ["O", "2a", 0.4988, 0.7655, 0.5144]], "relaxed_in": "r²SCAN", "starting_structure": "a calculated one from the Materials Project"}, "values": {"lines_allowed_by_symmetry": 51, "strongest_line_cm-1": 144, "strongest_line_percent_of_area": 10, "strongest_line_efficiency_1e-9_per_cm_per_sr": 21, "total_efficiency_1e-9_per_cm_per_sr": 220, "lines": [{"frequency_cm-1": 48, "symmetry": "A", "area_percent_of_strongest": null, "kinetic_energy_and_motion": "Ba 63%, O 36%"}, {"frequency_cm-1": 52, "symmetry": "A", "area_percent_of_strongest": 60, "kinetic_energy_and_motion": "Ba 65%, Nd 20%"}, {"frequency_cm-1": 55, "symmetry": "B", "area_percent_of_strongest": 11, "kinetic_energy_and_motion": "Ba 85%"}, {"frequency_cm-1": 62, "symmetry": "A", "area_percent_of_strongest": 67, "kinetic_energy_and_motion": "Ba 64%, Nd 19%, O 16%"}, {"frequency_cm-1": 63, "symmetry": "B", "area_percent_of_strongest": 37, "kinetic_energy_and_motion": "Ba 87%"}, {"frequency_cm-1": 72, "symmetry": "A", "area_percent_of_strongest": 43, "kinetic_energy_and_motion": "Ba 89%"}, {"frequency_cm-1": 82, "symmetry": "B", "area_percent_of_strongest": "<1", "kinetic_energy_and_motion": "Ba 60%, O 31%"}, {"frequency_cm-1": 85, "symmetry": "B", "area_percent_of_strongest": 11, "kinetic_energy_and_motion": "Ba 65%, Nd 19%, O 16%"}, {"frequency_cm-1": 89, "symmetry": "A", "area_percent_of_strongest": 41, "kinetic_energy_and_motion": "Ba 46%, O 40%"}, {"frequency_cm-1": 103, "symmetry": "A", "area_percent_of_strongest": 60, "kinetic_energy_and_motion": "Ba 47%, O 24%, Nd 24%"}, {"frequency_cm-1": 117, "symmetry": "B", "area_percent_of_strongest": 6, "kinetic_energy_and_motion": "Ba 58%, Nd 22%, O 16%"}, {"frequency_cm-1": 122, "symmetry": "A", "area_percent_of_strongest": 54, "kinetic_energy_and_motion": "Ba 48%, Nd 38%"}, {"frequency_cm-1": 127, "symmetry": "A", "area_percent_of_strongest": 23, "kinetic_energy_and_motion": "O 51%, Ba 45%"}, {"frequency_cm-1": 130, "symmetry": "B", "area_percent_of_strongest": 11, "kinetic_energy_and_motion": "Ba 39%, Nd 35%, O 24%"}, {"frequency_cm-1": 144, "symmetry": "A", "area_percent_of_strongest": 100, "kinetic_energy_and_motion": "O 57%, Ba 20%, Nd 19%"}, {"frequency_cm-1": 145, "symmetry": "B", "area_percent_of_strongest": 6, "kinetic_energy_and_motion": "O 70%, Ba 17%"}, {"frequency_cm-1": 146, "symmetry": "B", "area_percent_of_strongest": 5, "kinetic_energy_and_motion": "O 42%, Ba 29%, Nd 28%"}, {"frequency_cm-1": 154, "symmetry": "A", "area_percent_of_strongest": 32, "kinetic_energy_and_motion": "O 82%"}, {"frequency_cm-1": 163, "symmetry": "B", "area_percent_of_strongest": 11, "kinetic_energy_and_motion": "O 71%"}, {"frequency_cm-1": 174, "symmetry": "B", "area_percent_of_strongest": 32, "kinetic_energy_and_motion": "O 67%, Ba 17%"}, {"frequency_cm-1": 175, "symmetry": "A", "area_percent_of_strongest": 61, "kinetic_energy_and_motion": "O 54%, Nd 32%"}, {"frequency_cm-1": 181, "symmetry": "A", "area_percent_of_strongest": 27, "kinetic_energy_and_motion": "Nd 51%, O 39%"}, {"frequency_cm-1": 189, "symmetry": "B", "area_percent_of_strongest": 6, "kinetic_energy_and_motion": "Nd 52%, O 35%"}, {"frequency_cm-1": 206, "symmetry": "B", "area_percent_of_strongest": 6, "kinetic_energy_and_motion": "O 75%, Nd 16%; turns AlO₄ groups"}, {"frequency_cm-1": 210, "symmetry": "A", "area_percent_of_strongest": 13, "kinetic_energy_and_motion": "O 49%, Nd 27%, Ba 17%"}, {"frequency_cm-1": 220, "symmetry": "A", "area_percent_of_strongest": 27, "kinetic_energy_and_motion": "O 70%, Al 21%; shifts AlO₄ groups"}, {"frequency_cm-1": 222, "symmetry": "B", "area_percent_of_strongest": 7, "kinetic_energy_and_motion": "O 60%, Nd 23%"}, {"frequency_cm-1": 244, "symmetry": "A", "area_percent_of_strongest": 16, "kinetic_energy_and_motion": "O 78%"}, {"frequency_cm-1": 262, "symmetry": "B", "area_percent_of_strongest": 10, "kinetic_energy_and_motion": "O 94%"}, {"frequency_cm-1": 265, "symmetry": "A", "area_percent_of_strongest": 33, "kinetic_energy_and_motion": "O 89%"}, {"frequency_cm-1": 281, "symmetry": "B", "area_percent_of_strongest": 9, "kinetic_energy_and_motion": "O 94%"}, {"frequency_cm-1": 291, "symmetry": "A", "area_percent_of_strongest": 2, "kinetic_energy_and_motion": "O 97%; bends AlO₄ groups"}, {"frequency_cm-1": 314, "symmetry": "A", "area_percent_of_strongest": 12, "kinetic_energy_and_motion": "O 92%; bends AlO₄ groups"}, {"frequency_cm-1": 337, "symmetry": "B", "area_percent_of_strongest": 4, "kinetic_energy_and_motion": "O 97%; bends AlO₄ groups"}, {"frequency_cm-1": 379, "symmetry": "B", "area_percent_of_strongest": 9, "kinetic_energy_and_motion": "O 94%; bends AlO₄ groups"}, {"frequency_cm-1": 413, "symmetry": "B", "area_percent_of_strongest": 8, "kinetic_energy_and_motion": "O 65%, Al 33%; bends AlO₄ groups"}, {"frequency_cm-1": 416, "symmetry": "A", "area_percent_of_strongest": 25, "kinetic_energy_and_motion": "O 61%, Al 37%; bends AlO₄ groups"}, {"frequency_cm-1": 423, "symmetry": "B", "area_percent_of_strongest": 10, "kinetic_energy_and_motion": "O 69%, Al 30%; bends AlO₄ groups"}, {"frequency_cm-1": 437, "symmetry": "B", "area_percent_of_strongest": 15, "kinetic_energy_and_motion": "O 62%, Al 35%; bends AlO₄ groups"}, {"frequency_cm-1": 440, "symmetry": "A", "area_percent_of_strongest": 16, "kinetic_energy_and_motion": "O 68%, Al 29%; bends AlO₄ groups"}, {"frequency_cm-1": 456, "symmetry": "A", "area_percent_of_strongest": 7, "kinetic_energy_and_motion": "O 75%, Al 22%; bends AlO₄ groups"}, {"frequency_cm-1": 457, "symmetry": "A", "area_percent_of_strongest": 2, "kinetic_energy_and_motion": "O 96%; stretches Nd–O"}, {"frequency_cm-1": 542, "symmetry": "B", "area_percent_of_strongest": "<1", "kinetic_energy_and_motion": "O 84%; stretches Nd–O"}, {"frequency_cm-1": 683, "symmetry": "A", "area_percent_of_strongest": 37, "kinetic_energy_and_motion": "O 65%, Al 35%; stretches Al–O antisymmetrically"}, {"frequency_cm-1": 693, "symmetry": "B", "area_percent_of_strongest": "<1", "kinetic_energy_and_motion": "O 94%; stretches Al–O"}, {"frequency_cm-1": 701, "symmetry": "A", "area_percent_of_strongest": 23, "kinetic_energy_and_motion": "O 76%, Al 24%; stretches Al–O"}, {"frequency_cm-1": 707, "symmetry": "A", "area_percent_of_strongest": 8, "kinetic_energy_and_motion": "O 63%, Al 37%; stretches Al–O antisymmetrically"}, {"frequency_cm-1": 709, "symmetry": "B", "area_percent_of_strongest": 19, "kinetic_energy_and_motion": "O 61%, Al 39%; stretches Al–O antisymmetrically"}, {"frequency_cm-1": 715, "symmetry": "B", "area_percent_of_strongest": 2, "kinetic_energy_and_motion": "O 60%, Al 40%; stretches Al–O antisymmetrically"}, {"frequency_cm-1": 733, "symmetry": "A", "area_percent_of_strongest": 11, "kinetic_energy_and_motion": "O 74%, Al 26%; stretches Al–O"}, {"frequency_cm-1": 753, "symmetry": "B", "area_percent_of_strongest": "<1", "kinetic_energy_and_motion": "O 75%, Al 25%; stretches Al–O antisymmetrically"}], "optical_modes_by_where_symmetry_allows_them": {"Raman and infrared": "26A + 25B"}, "mean_electronic_permittivity": 3.71}, "ground_state": {"method": "r²SCAN", "program": "our DFT code", "energy_above_hull_meV_per_atom": 14, "magnetic_order_without_4f_moments": "none"}, "notes_on_the_results": {"notes": ["Its lines under 50 cm⁻¹ aren't counted among the strongest, in the shares or in the efficiencies. They lie close to the laser's own line, and their areas go nearly as the inverse square of an unsure frequency. As calculated, and in percent of the strongest line above 50 cm⁻¹, the area is 143 at 48 cm⁻¹.", "The line at 62 cm⁻¹ is 67% as strong as the strongest, so the calculation's error could make them change places.", "In the vibration at 144 cm⁻¹, with the largest move of an atom taken as 0.1 Å, the first-order changes of length include −0.04 to +0.06 Å for Nd–O (2.31 to 2.50 Å long, and changing most at 2.50) and −0.04 to +0.11 Å for Ba–O (2.65 to 3.09 Å long, and changing most at 2.81).", "For the three strongest lines above 50 cm⁻¹, the sites with at least 15% of the kinetic energy are: O4 (33%), Nd (19%) and Ba2 (16%) in the A line at 144 cm⁻¹; Ba1 (61%) and Nd (19%) in the A line at 62 cm⁻¹; Nd (32%), O1 (21%) and O4 (16%) in the A line at 175 cm⁻¹. An element's sites are numbered in the structure's order.", "Polar modes are given at their transverse frequencies, with only the Raman area that is scattered within about 15 cm⁻¹ of those. Their longitudinal and oblique waves scatter at other frequencies, up to 797 cm⁻¹, and are left out of the lines, the total and the shares.", "A separate calculation of its harmonic spectrum, by frozen waves, found no imaginary mode at its own wavevectors."]}, "run_times": {"this_property": ["Our DFT code, r²SCAN DFPT Γ-point phonons, permittivity and Born charges with their ground state (18 atoms, 36 k-points, 96-point k-mesh for the field's response in a reduced basis): 11 min on 16 vCPUs (AMD EPYC).", "Our DFT code, r²SCAN DFPT Raman tensors and χ⁽²⁾ with their ground state (18 atoms, 18 k-points, 4×4×4 k-mesh for the field's response in a reduced basis): 13 min on 16 vCPUs (AMD EPYC).", "Together these used 6.3 vCPU-hours."]}}